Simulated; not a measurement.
{"formula": "PdBr2", "space_group": "C2/c", "property": "Seebeck coefficient against doping and temperature", "of": {"carriers": "holes"}, "method": {"name": "Boltzmann equation at a constant relaxation time, on r²SCAN's bands with spin–orbit coupling and without rVV10", "program": "The DFT code and BoltzTraP2 26.3.1", "known_error": "In our tests on 18 doped crystals with gaps under 1 eV in r²SCAN, it missed 76 measured coefficients by 24 μV/K in the median, and nine in ten by under 100."}, "notes": ["BoltzTraP2 interpolated the bands from 507 k-points that symmetry leaves distinct, and misses further points near the edges by about 1 meV.", "Each mass is that of one parabolic band with as many holes and the same conductivity or Seebeck coefficient. Those are of the holes alone, and count the undoped crystal's own among them.", "The values without an axis are for grains of all orientations side by side. In so low a symmetry the axes are the conductivity's principal ones, which are found anew at each doping and temperature.", "While one sign of carrier conducts, the coefficient depends on how the relaxation time changes with energy, and not on its length. The second set of values has scattering in proportion to the density of states, which in doped crystals missed measurements by more, nearly always falling short, and sometimes had the wrong sign.", "Doping only moves the Fermi level in the static crystal's bands, which is crude at 10²¹ per cm³. Phonon drag and polarons are left out, and whether the crystal can be so doped or so heated isn't calculated.", "The remaining notes are on the crystal's structure and ground state.", "A real form can lie above another if it is made at high pressure or temperature. DFT can also misrank two forms, as r²SCAN puts rutile above anatase, and hcp Co above bcc."], "caution": "Some of these results are doubtful; see the notes after them.", "values": {"net_doping_per_cm3": [1e+18, 1e+19, 1e+20, 1e+21], "seebeck_coefficient_microvolt_per_K": {"300 K": [582, 385, 202, 92], "600 K": [626, 513, 321, 154], "900 K": [-302, 188, 380, 201]}, "seebeck_coefficient_with_scattering_by_density_of_states_microvolt_per_K": {"300 K": [512, 316, 130, -4], "600 K": [486, 414, 221, 51], "900 K": [-376, -23, 277, 104]}, "seebeck_coefficient_by_axis_microvolt_per_K": {"best conducting": {"300 K": [576, 379, 196, 84], "600 K": [684, 499, 306, 137], "900 K": [-404, 96, 365, 236]}, "second": {"300 K": [572, 376, 224, 122], "600 K": [609, 557, 364, 192], "900 K": [-404, 480, 416, 179]}, "third": {"300 K": [604, 408, 192, 57], "600 K": [528, 477, 284, 114], "900 K": [254, -44, 333, 164]}}, "conductivity_over_relaxation_time_1e18_per_ohm_m_s": {"300 K": [0.015, 0.15, 1.5, 11], "600 K": [0.011, 0.1, 1.0, 8.0], "900 K": [0.12, 0.11, 0.69, 6.0]}, "conductivity_over_relaxation_time_by_axis_1e18_per_ohm_m_s": {"best conducting": {"300 K": [0.024, 0.23, 2.2, 15], "600 K": [0.015, 0.15, 1.4, 11], "900 K": [0.2, 0.15, 0.9, 7.7]}, "second": {"300 K": [0.011, 0.11, 1.1, 11], "600 K": [0.011, 0.099, 0.99, 9.3], "900 K": [0.11, 0.11, 0.82, 7.5]}, "third": {"300 K": [0.011, 0.11, 1.1, 5.8], "600 K": [0.0071, 0.064, 0.61, 4.0], "900 K": [0.056, 0.079, 0.36, 2.7]}}, "undoped_seebeck_coefficient_microvolt_per_K": {"600 K": -418, "900 K": -350}, "undoped_seebeck_coefficient_with_scattering_by_density_of_states_microvolt_per_K": {"600 K": -515, "900 K": -398}, "undoped_seebeck_coefficient_by_axis_microvolt_per_K": {"best conducting": {"600 K": -589, "900 K": -438}, "second": {"600 K": -535, "900 K": -432}, "third": {"600 K": 359, "900 K": 190}}, "undoped_conductivity_over_relaxation_time_1e18_per_ohm_m_s": {"600 K": 0.0056, "900 K": 0.13}, "undoped_conductivity_over_relaxation_time_by_axis_1e18_per_ohm_m_s": {"best conducting": {"600 K": 0.0089, "900 K": 0.22}, "second": {"600 K": 0.0052, "900 K": 0.12}, "third": {"600 K": 0.0028, "900 K": 0.054}}, "undoped_carriers_of_each_sign_per_cm3": {"600 K": 1.3e+17, "900 K": 3.7e+18}, "fermi_level_below_the_valence_band_top_eV": {"300 K": [-0.11, -0.05, 0.02, 0.13], "600 K": [-0.29, -0.17, -0.05, 0.09], "900 K": [-0.41, -0.33, -0.16, 0.03]}, "conductivity_mass_in_electron_masses": {"300 K": [1.9, 1.9, 1.9, 2.7], "600 K": [2.7, 2.7, 2.8, 3.5], "900 K": [4.0, 4.0, 4.1, 4.7]}, "seebeck_mass_in_electron_masses": {"300 K": [2.0, 2.0, 2.1, 3.3], "600 K": [2.7, 2.7, 2.8, 3.2], "900 K": [3.1, 3.1, 3.1, 3.2]}, "highest_power_factor_over_relaxation_time_1e10_W_per_m_K2_s": {"300 K": 8.9, "600 K": 19, "900 K": 24}, "doping_at_that_power_factor_per_cm3": {"300 K": 9e+20, "600 K": 1e+21, "900 K": 1e+21}, "seebeck_coefficient_at_that_power_factor_microvolt_per_K": {"300 K": 98, "600 K": 157, "900 K": 201}, "with_a_coefficient_of_at_least_100_microvolt_per_K": {"highest_power_factor_over_relaxation_time_1e10_W_per_m_K2_s": {"300 K": 8.9}, "doping_at_that_power_factor_per_cm3": {"300 K": 8e+20}, "seebeck_coefficient_at_that_power_factor_microvolt_per_K": {"300 K": 100}}, "gap_of_these_bands_eV": 0.77}, "structure": {"cell": {"a": 12.847, "b": 3.917, "c": 6.519, "beta": 101.44}, "sites": [["Pd", "4a", 0, 0, 0], ["Br", "8f", 0.1327, 0.1881, 0.3019]], "relaxed_in": "r²SCAN+rVV10", "starting_structure": "a calculated one from the Materials Project"}, "ground_state": {"method": "r²SCAN+rVV10", "program": "dft", "energy_above_hull_meV_per_atom": 21, "magnetic_order": "none"}, "notes_on_the_results": {"notes": ["The undoped crystal's own electrons and holes change the coefficient by 10 μV/K or more up to 10¹⁸ per cm³ at 600 K and up to 10¹⁹ at 900 K, and the second set's often at heavier doping and lower temperature too. Those values, of which some even have their sign reversed, hang on the gap, and on giving electrons and holes the same relaxation time. r²SCAN usually makes a gap too narrow. HSE06 gives these bands a gap of 1.84 eV.", "The bands have a gap of 0.77 eV, against a gap of 0.77 eV without spin–orbit coupling.", "Within 0.3 eV of their top, the valence bands have maxima at Γ (one valley), at the zone-boundary point k = (0.5, 0.5, 0) (one valley, 0.12 eV lower), at a point near k = (1, 0.44, 0) (2 valleys, 0.29 eV lower) and at the zone-boundary point k = (1, 0, 0) (one valley, 0.29 eV lower). Here k is in the reciprocal axes of the conventional cell. Valleys with a barrier of under 15 meV between them count as one.", "The undoped values hang on the gap, and the coefficient above all on the assumption that electrons and holes have the same relaxation time. At 300 K the gap is too wide for the sums to give them.", "The highest power factor is sought among the dopings of 10¹⁷ to 10²¹ per cm³ that give the coefficient the carriers' own sign, and leave the Fermi level within 0.5 eV of the gap. At 900 K it is still rising at one of those limits. At 300 K its coefficient is under 100 μV/K in size, so the carriers' own conduction of heat would leave a poor thermoelectric.", "The remaining notes are on the crystal's structure and ground state.", "The crystal lies 21 meV per atom above another structure of this formula, one built by analogy with a form of PdI₂, in space group P2_1/c.", "In our tests on compounds of Rh, Ir, Pd, Pt or Au with oxygen or a halogen, so narrow a gap in r²SCAN+rVV10 was typically 45 to 65% narrower than HSE06's, which may itself be too wide."]}, "run_times": {"this_property": ["r²SCAN single point, 2 runs (6 atoms): 7 s (72 k-points) and 9 s (240 k-points) on 4 vCPUs (AMD EPYC).", "r²SCAN single point with band energies (6 atoms, 128 k-points, bands at 226 k-points): 8 s on 16 vCPUs (AMD EPYC).", "r²SCAN single point with band energies, 2 runs (6 atoms, 128 k-points): 7 s (bands at 15 k-points) and 9 s (bands at 40 k-points) on 4 vCPUs (AMD EPYC).", "r²SCAN+SOC single point with band energies, 4 runs (6 atoms, 128 k-points): from 10 s (bands at 69 k-points) to 33 s (bands at 239 k-points) on 16 vCPUs (Intel Xeon), summing to 83 s.", "BoltzTraP2, band interpolation and Boltzmann transport (6 atoms, 8 bands, 507 irreducible k-points): 41 s on 4 vCPUs (AMD EPYC).", "BoltzTraP2, band interpolation and search for valleys (6 atoms, 8 bands, 507 irreducible k-points): 25 s on 4 vCPUs (AMD EPYC).", "Together these used 31 vCPU-minutes."]}}